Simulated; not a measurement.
{"formula": "Ba8PdAu3", "space_group": "R-3m", "property": "one free layer's structure and bands, and the energy to peel it off the crystal", "method": {"name": "r²SCAN+rVV10", "program": "dft", "known_error": "In our tests its exfoliation energies lay within the wide scatter of measurements for three crystals and 35% under the one measurement for a fourth, and of gapless layers only graphene has been compared, whose work function it put 0.3 eV too low."}, "notes": ["The layer's values leave out spin–orbit coupling.", "The layer was relaxed with about 14 Å of vacuum between its images, keeping its symmetry, and wasn't tested for distortions or unstable vibrations. Its cell is converged to about 0.3% by its stress, with any steps made between relaxations in fixed cells.", "The space group and the ground state are the bulk crystal's, as are the sizes of the errors in the later notes, though their warnings about the method hold for the layer too."], "caution": "Some of these results are doubtful; see the notes after them.", "structure": {"free_layer": {"layer_group_in_its_standard_setting": "p-3m1", "cell": {"a": 9.459, "b": 9.459, "gamma": 120.0}, "columns": ["element", "x", "y", "height_Å"], "atoms": [["Ba", 0.6667, 0.3333, -1.7], ["Ba", 0.1629, 0.3258, -1.68], ["Ba", 0.1629, 0.8371, -1.68], ["Ba", 0.6742, 0.8371, -1.68], ["Ba", 0.3258, 0.1629, 1.68], ["Ba", 0.8371, 0.1629, 1.68], ["Ba", 0.8371, 0.6742, 1.68], ["Ba", 0.3333, 0.6667, 1.7], ["Pd", 0.0, 0.0, 0.0], ["Au", 0.0, 0.5, 0.0], ["Au", 0.5, 0.0, 0.0], ["Au", 0.5, 0.5, 0.0]], "relaxed_in": "r²SCAN+rVV10"}, "bulk_crystal": {"cell": {"a": 9.384, "c": 22}, "sites": [["Ba", "6c", 0, 0, 0.2537], ["Ba", "18h", 0.162, 0.838, 0.0796], ["Pd", "3a", 0, 0, 0], ["Au", "9e", 0.5, 0, 0]], "relaxed_in": "r²SCAN+rVV10", "starting_structure": "a calculated one from the Alexandria database"}}, "values": {"exfoliation_energy_meV_per_Å2": 29.9, "exfoliation_energy_meV_per_atom": 190, "layer_band_gap_eV": 0.0, "layer_states_at_fermi_level_per_eV_per_atom": 0.74, "layer_work_function_eV": 2.59, "layer_magnetic_order": null, "layer_thickness_between_outermost_nuclei_Å": 3.4, "layer_strain_when_freed_percent": 0.8, "layer_spacing_in_the_crystal_Å": 7.33, "shortest_contact_between_layers_Å": 4.65}, "ground_state": {"method": "r²SCAN+rVV10", "program": "dft", "energy_above_hull_meV_per_atom": 16, "magnetic_order": "ferromagnetic", "kind_of_order_is_decided_in_this_method": false}, "notes_on_the_results": {"notes": ["Those differ slightly, which adds to the error of any difference between the runs, and can by itself fail a check.", "The crystal's moments died in the free layer, and its values are without them. But its runs passed through a lower state on the way, so it may well be magnetic, and no order is given.", "The shortest contact between the crystal's layers is Ba–Ba, which may be partly a chemical bond, unlike those in the van der Waals crystals of our tests.", "The remaining notes are on the crystal's structure and ground state.", "The magnetic order is undecided, since a rougher run with opposed spins, which are slight within the atomic spheres, ended near or below parallel spins and wasn't followed up. DFT often gives a metal weak moments that the real one lacks, so this one's may not be real."]}, "run_times": {"this_property": ["r²SCAN+rVV10 single point, 8 runs (12 atoms, 324 k-points, spin-polarised): 54 s to 11 min each on 16 vCPUs, summing to 34 min.", "r²SCAN+rVV10 single point (12 atoms, 36 k-points, spin-polarised, cell with vacuum): 84 s on 16 vCPUs (Intel Xeon).", "r²SCAN+rVV10 single point (12 atoms, 36 k-points, cell with vacuum): 77 s on 4 vCPUs (Intel Xeon).", "r²SCAN+rVV10 relaxation in a fixed cell, 3 runs (12 atoms, 36 k-points, cell with vacuum): from 96 s (4 steps) to 3.7 min (spin-polarised, 4 steps) on 16 vCPUs (Intel Xeon), summing to 7.1 min.", "r²SCAN+rVV10 single point with band energies (12 atoms, 36 k-points, bands at 46 k-points, cell with vacuum): 93 s on 16 vCPUs (Intel Xeon).", "Together these used 12 vCPU-hours."]}}